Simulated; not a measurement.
{"formula": "RbIn3S5", "space_group": "P2/m", "property": "phonon spectrum", "method": {"name": "harmonic phonons by finite displacements in r²SCAN+rVV10", "program": "The DFT code for the forces and phonopy 4.13 for the interpolation, with our own scripts for the force constants and sums", "known_error": "In our tests of r²SCAN on insulators without moments, the highest optical frequency at Γ, without any longitudinal shift, was typically 1.3% from the measured one (91 crystals) and the entropy at 298 K 1.2% (62), with nine in ten within about 6 and 4%, but one soft polar mode was 30% too low."}, "notes": ["The force constants are from frozen waves at 8 distinct wavevectors, on a superlattice that is at least 7 Å across.", "The LO–TO splitting is from Born charges and ε∞ found by perturbation theory with r²SCAN.", "The optical frequencies at Γ are without the shift of the longitudinal modes.", "The sums over the modes are given whether or not the crystal survives to each temperature, and leave out anharmonicity and thermal expansion.", "An instability between the calculated wavevectors could be missed, as could a weak one to a uniform strain.", "The Debye temperature is that of a Debye spectrum with the same mean frequency, and can lie far from the usual one, which rests on the sound waves.", "The dispersion's lines are in the reciprocal axes of the conventional cell, and run from Γ up to the wave that doubles the primitive cell. A point with * is interpolated, which is least sure for the lowest branches, and can make a real mode imaginary. At ζ = 0 the longitudinal modes have their shift for that direction. On a superlattice under 10 Å across, a low mode with * can be off by half or more, as one was in our test of HfVGe. Here the interpolation may well make the lowest modes too soft.", "Wavevectors q are in the reciprocal axes of the conventional cell.", "The remaining notes are on the crystal's structure and ground state.", "The gap in r²SCAN+rVV10 is typically 20 to 30% too narrow, by our tests."], "caution": "Some of these results are doubtful; see the notes after them.", "structure": {"cell": {"a": 12.337, "b": 3.786, "c": 15.347, "beta": 112.49}, "sites": [["Rb", "1a", 0, 0, 0], ["Rb", "2n", 0.3628, 0.5, 0.5733], ["In", "1f", 0, 0.5, 0.5], ["In", "2m", 0.0202, 0, 0.7145], ["In", "2m", 0.3821, 0, 0.0697], ["In", "2n", 0.2778, 0.5, 0.273], ["In", "2n", 0.3251, 0.5, 0.8337], ["S", "1e", 0.5, 0.5, 0], ["S", "2m", 0.1188, 0, 0.4578], ["S", "2m", 0.2289, 0, 0.897], ["S", "2m", 0.3767, 0, 0.3735], ["S", "2m", 0.434, 0, 0.7812], ["S", "2n", 0.0586, 0.5, 0.2107], ["S", "2n", 0.1439, 0.5, 0.6782], ["S", "2n", 0.2667, 0.5, 0.1069]], "relaxed_in": "r²SCAN+rVV10", "starting_structure": "a calculated one from the Materials Project"}, "values": {"has_imaginary_modes": false, "highest_frequency_cm-1": 353, "optical_frequencies_at_gamma_cm-1": [36, 38, 38, 39, 43, 44, 46, 46, 50, 51, 52, 53, 53, 57, 59, 60, 62, 65, 66, 68, 72, 74, 75, 89, 90, 92, 96, 100, 103, 108, 112, 120, 135, 138, 143, 147, 148, 151, 154, 158, 160, 162, 199, 209, 211, 212, 213, 216, 218, 221, 221, 229, 234, 236, 238, 238, 241, 253, 262, 263, 266, 271, 278, 278, 282, 289, 290, 292, 301, 308, 315, 316, 322, 322, 339, 340, 347, 352], "highest_longitudinal_frequency_at_gamma_cm-1": 353, "frequencies_at_zone_boundary_cm-1": {"q = (1/2, 0, 1/2)": [16, 23, 31, 33, 34, 36, 42, 45, 45, 45, 48, 50, 50, 50, 54, 54, 55, 58, 62, 64, 64, 65, 67, 72, 75, 80, 81, 86, 92, 98, 100, 103, 105, 113, 120, 136, 142, 146, 148, 152, 154, 155, 160, 160, 163, 199, 209, 210, 211, 212, 218, 220, 222, 223, 228, 235, 236, 238, 249, 255, 258, 259, 264, 267, 272, 278, 285, 289, 290, 290, 295, 301, 302, 314, 318, 324, 332, 341, 341, 348, 353], "q = (0, 0, 1/2)": [20, 21, 27, 27, 38, 42, 43, 44, 44, 45, 47, 48, 49, 51, 52, 54, 57, 57, 60, 61, 61, 64, 66, 72, 73, 80, 88, 90, 93, 100, 101, 103, 105, 120, 120, 133, 139, 141, 148, 151, 154, 154, 160, 162, 162, 199, 209, 212, 213, 213, 215, 220, 221, 222, 234, 236, 237, 238, 245, 247, 258, 263, 265, 265, 272, 278, 286, 288, 289, 290, 299, 303, 314, 316, 316, 322, 328, 340, 340, 352, 352], "q = (1/2, 0, 0)": [26, 27, 27, 29, 34, 36, 38, 38, 45, 46, 50, 53, 54, 55, 55, 57, 57, 59, 60, 63, 64, 66, 67, 73, 76, 77, 84, 84, 92, 95, 100, 103, 108, 119, 121, 126, 143, 143, 148, 152, 154, 160, 160, 160, 161, 199, 207, 210, 212, 213, 219, 220, 222, 224, 227, 236, 236, 238, 242, 252, 257, 262, 264, 269, 271, 280, 286, 287, 289, 290, 298, 299, 311, 312, 317, 327, 330, 340, 343, 346, 353], "q = (1/2, 1/2, 0)": [39, 45, 48, 51, 58, 60, 63, 64, 66, 66, 73, 75, 76, 78, 78, 78, 82, 83, 84, 85, 86, 88, 88, 91, 98, 100, 105, 111, 114, 115, 117, 121, 121, 138, 140, 142, 154, 162, 169, 175, 185, 189, 193, 196, 202, 208, 220, 223, 229, 229, 234, 236, 243, 247, 250, 253, 256, 258, 263, 263, 264, 272, 275, 278, 282, 282, 283, 288, 291, 292, 294, 298, 299, 303, 304, 313, 320, 329, 331, 342, 344], "q = (1/2, 1/2, 1/2)": [39, 46, 48, 50, 58, 62, 62, 64, 64, 68, 73, 75, 76, 77, 78, 78, 80, 83, 84, 84, 86, 87, 90, 91, 92, 102, 110, 110, 113, 116, 116, 121, 121, 131, 141, 153, 157, 160, 162, 178, 187, 187, 192, 196, 202, 211, 217, 223, 228, 234, 235, 236, 236, 238, 253, 255, 258, 258, 263, 266, 267, 272, 275, 278, 279, 282, 285, 286, 289, 294, 296, 298, 299, 300, 303, 315, 320, 330, 331, 342, 344], "q = (0, 1/2, 0)": [40, 45, 48, 51, 58, 62, 64, 64, 65, 66, 74, 75, 76, 76, 78, 79, 79, 84, 84, 84, 87, 88, 89, 90, 92, 100, 110, 111, 112, 116, 116, 118, 123, 134, 141, 153, 156, 159, 162, 178, 187, 191, 192, 196, 203, 211, 218, 219, 228, 235, 235, 236, 237, 239, 252, 254, 257, 259, 263, 267, 269, 271, 276, 277, 279, 282, 284, 285, 292, 292, 295, 298, 298, 298, 307, 314, 321, 330, 331, 342, 344], "q = (0, 1/2, 1/2)": [40, 42, 48, 50, 58, 62, 63, 64, 66, 68, 74, 74, 77, 77, 78, 78, 81, 83, 84, 86, 86, 88, 88, 90, 99, 100, 104, 111, 114, 115, 117, 120, 122, 140, 140, 143, 154, 160, 169, 175, 189, 189, 193, 196, 203, 212, 220, 221, 226, 229, 234, 237, 245, 246, 250, 250, 257, 257, 263, 263, 269, 271, 273, 278, 281, 281, 285, 288, 290, 291, 296, 298, 298, 299, 308, 314, 320, 330, 330, 342, 344]}, "dispersion_cm-1": {"(ζ, 0, 0)": {"ζ = 0": [0, 0, 0, 36, 38, 38, 41, 44, 46, 47, 50, 51, 51, 52, 53, 53, 58, 59, 62, 65, 65, 66, 68, 73, 75, 77, 89, 90, 92, 96, 101, 103, 108, 114, 120, 135, 142, 147, 148, 148, 151, 153, 160, 162, 164, 199, 209, 211, 212, 213, 216, 218, 221, 224, 230, 234, 236, 238, 241, 253, 255, 262, 266, 266, 278, 278, 282, 289, 290, 291, 292, 307, 311, 315, 318, 322, 329, 340, 340, 351, 352], "ζ = 1/4*": [14, 15, 30, 34, 35, 37, 37, 40, 43, 45, 48, 52, 52, 53, 55, 56, 56, 60, 62, 64, 65, 65, 70, 73, 74, 79, 86, 87, 93, 95, 100, 103, 108, 115, 120, 131, 142, 143, 148, 151, 154, 155, 160, 161, 163, 199, 209, 209, 212, 213, 217, 219, 221, 224, 229, 235, 236, 238, 242, 253, 256, 262, 266, 266, 275, 281, 282, 288, 289, 290, 296, 305, 310, 314, 317, 326, 329, 340, 341, 349, 353], "ζ = 1/2": [26, 27, 27, 29, 34, 36, 38, 38, 45, 46, 50, 53, 54, 55, 55, 57, 57, 59, 60, 63, 64, 66, 67, 73, 76, 77, 84, 84, 92, 95, 100, 103, 108, 119, 121, 126, 143, 143, 148, 152, 154, 160, 160, 160, 161, 199, 207, 210, 212, 213, 219, 220, 222, 224, 227, 236, 236, 238, 242, 252, 257, 262, 264, 269, 271, 280, 286, 287, 289, 290, 298, 299, 311, 312, 317, 327, 330, 340, 343, 346, 353]}, "(0, ζ, 0)": {"ζ = 0": [0, 0, 0, 36, 38, 39, 40, 43, 45, 46, 47, 50, 51, 52, 53, 57, 58, 59, 60, 62, 65, 66, 68, 73, 74, 75, 89, 90, 92, 96, 101, 108, 112, 117, 120, 135, 138, 143, 147, 148, 153, 153, 158, 160, 162, 205, 209, 211, 213, 216, 218, 220, 221, 229, 234, 234, 236, 238, 241, 253, 262, 263, 265, 266, 271, 278, 278, 282, 289, 292, 301, 308, 315, 316, 320, 322, 322, 339, 340, 347, 352], "ζ = 1/4*": [27, 41, 44, 45, 47, 51, 52, 55, 57, 57, 58, 61, 65, 66, 69, 70, 71, 75, 75, 78, 81, 81, 82, 92, 98, 100, 101, 104, 104, 108, 110, 113, 123, 124, 129, 129, 148, 151, 156, 157, 193, 196, 202, 203, 204, 211, 213, 214, 220, 223, 224, 224, 230, 231, 237, 238, 241, 245, 249, 254, 264, 265, 265, 271, 273, 275, 280, 283, 285, 290, 299, 299, 306, 310, 310, 321, 327, 328, 331, 337, 338], "ζ = 1/2": [40, 45, 48, 51, 58, 62, 64, 64, 65, 66, 74, 75, 76, 76, 78, 79, 79, 84, 84, 84, 87, 88, 89, 90, 92, 100, 110, 111, 112, 116, 116, 118, 123, 134, 141, 153, 156, 159, 162, 178, 187, 191, 192, 196, 203, 211, 218, 219, 228, 235, 235, 236, 237, 239, 252, 254, 257, 259, 263, 267, 269, 271, 276, 277, 279, 282, 284, 285, 292, 292, 295, 298, 298, 298, 307, 314, 321, 330, 331, 342, 344]}, "(0, 0, ζ)": {"ζ = 0": [0, 0, 0, 36, 38, 38, 39, 44, 45, 46, 47, 50, 51, 52, 53, 53, 57, 59, 60, 62, 65, 66, 68, 73, 75, 78, 89, 92, 93, 96, 101, 103, 108, 113, 120, 135, 139, 147, 148, 151, 152, 153, 158, 160, 162, 199, 210, 211, 212, 213, 216, 218, 221, 224, 234, 236, 238, 238, 241, 249, 261, 262, 265, 266, 278, 278, 282, 289, 290, 290, 292, 308, 315, 316, 316, 322, 328, 339, 340, 352, 352], "ζ = 1/4*": [12, 12, 24, 33, 33, 40, 41, 43, 45, 46, 48, 48, 50, 52, 52, 57, 57, 59, 60, 60, 65, 65, 65, 73, 74, 79, 88, 90, 94, 98, 101, 103, 107, 116, 120, 135, 138, 143, 148, 151, 153, 154, 160, 160, 162, 199, 209, 211, 212, 213, 217, 218, 222, 223, 234, 236, 238, 239, 242, 248, 260, 263, 265, 267, 274, 279, 283, 289, 290, 290, 295, 306, 314, 316, 316, 322, 328, 339, 340, 352, 352], "ζ = 1/2": [20, 21, 27, 27, 38, 42, 43, 44, 44, 45, 47, 48, 49, 51, 52, 54, 57, 57, 60, 61, 61, 64, 66, 72, 73, 80, 88, 90, 93, 100, 101, 103, 105, 120, 120, 133, 139, 141, 148, 151, 154, 154, 160, 162, 162, 199, 209, 212, 213, 213, 215, 220, 221, 222, 234, 236, 237, 238, 245, 247, 258, 263, 265, 265, 272, 278, 286, 288, 289, 290, 299, 303, 314, 316, 316, 322, 328, 340, 340, 352, 352]}}, "density_of_states": {"bin_width_cm-1": 20, "percent_of_modes": [0, 3, 10, 12, 8, 7, 4, 4, 3, 3, 6, 8, 6, 7, 7, 5, 5, 2]}, "mean_frequency_cm-1": 174, "mean_frequency_by_element_cm-1": {"Rb": 63, "In": 120, "S": 229}, "debye_temperature_of_the_mean_frequency_K": 334, "widest_gap_cm-1": 0, "zero_point_energy_meV_per_atom": 32.4, "vibrational_free_energy_meV_per_atom": {"50 K": 31, "100 K": 27, "200 K": 6, "298 K": -26, "600 K": -165, "1000 K": -409}, "vibrational_entropy_J_per_K_mol_atoms": {"50 K": 5.4, "100 K": 13.4, "200 K": 26.3, "298 K": 35.2, "600 K": 52.0, "1000 K": 64.6}, "isochoric_heat_capacity_J_per_K_mol_atoms": {"50 K": 8.3, "100 K": 15.3, "200 K": 21.3, "298 K": 23.2, "600 K": 24.5, "1000 K": 24.8}, "isochoric_specific_heat_at_298_K_J_per_g_K": 0.353, "mean_on_site_force_constant_N_per_m": {"Rb": 22, "In": 137, "S": 111}, "rms_displacement_along_one_axis_at_298_K_Å": null, "rms_displacement_along_one_axis_at_0_K_Å": null, "rms_displacement_by_axis_at_298_K_Å": null}, "ground_state": {"method": "r²SCAN+rVV10", "program": "dft", "energy_above_hull_meV_per_atom": 0, "magnetic_order": "none"}, "notes_on_the_results": {"notes": ["No mode is imaginary at the wavevectors that were calculated. Between them the interpolation dips to 14i cm⁻¹ in a few modes, which is probably its own error.", "The zone's boundary is listed only where a wave doubles the cell. The softest mode there has 60% of its kinetic energy on In and 30% on S, and moves the atoms mostly along b.", "The spectrum has no gap wider than 6 cm⁻¹.", "The displacements are unsettled and may be far off, and the sums at 50 to 200 K are less sure than the rest, since they rest on the longest waves, which the interpolation makes too soft."]}, "run_times": {"this_property": ["r²SCAN+rVV10 single point, 232 runs: from 14 s (27 atoms, 48 k-points) to 1.7 min (54 atoms, 24 k-points) on 16 vCPUs, summing to 3.6 h.", "r²SCAN DFPT permittivity and Born charges with their ground state (27 atoms, 24 k-points, further k-points of its own for the field's response): 11 min on 4 vCPUs (Intel Xeon 6975P-C).", "phonopy, phonon spectrum and thermal properties from given force constants (27 atoms): 6 s on 4 vCPUs (AMD EPYC).", "phonopy, phonon density of states from given force constants (27 atoms): 2 s on 4 vCPUs (AMD EPYC).", "phonopy, phonon dispersion from given force constants (27 atoms): 2 s on 4 vCPUs (AMD EPYC).", "Together these used 58 vCPU-hours."]}}